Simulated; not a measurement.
{"formula": "Ag3Mn2Br8", "space_group": "C2/m", "property": "orbital make-up of the electronic states", "method": {"name": "r²SCAN+U+rVV10 (U = 1.7 eV on Mn), with Löwdin's projections of the states", "program": "our DFT code", "known_error": "In our tests on eleven compounds of Cr to Ni, VASP's U, which acts on other orbitals than our DFT code's, gave the d states 1 to 9 points more of the valence edge, in one made the lowest empty state another band's, and moved the d states' centre up by up to 0.4 eV and the anion's p down by up to 0.6 in the five where those were compared, while another choice of orbitals often changes a share by 10 to 60% of itself."}, "notes": ["Our DFT code projects the states on free atoms' orbitals, made orthogonal by Löwdin's method, and our own script averages over energy, so counts and shares are approximate.", "A shell's centre is the mean energy of the middle 80% of its filled states, over all its element's atoms, and its marks are the means around their 10% and 90% points. Its count includes its share of the bonds, so a formally empty shell has one too.", "Energies are from the Fermi level, and states are counted down to −12 eV, or −17 for Br 4p. A shell may have gaps between its marks, so its centre is a mean and needn't be a level. Weight in a distant band can pull a mark far out, and the centre too.", "The U lowers the filled states of the shell that it acts on and raises the empty ones, so these figures depend on its size.", "Densities of states are of both spins, and are converged to about 5%, except beside narrow peaks and in dips. Those at the Fermi level are averaged over about 0.1 eV, so beside a steep edge they take in its tail.", "The rest of the states lies in shells that aren't named, such as most elements' outer s, or in no orbital, as between the atoms. Most metals' empty p shells aren't projected on, so their neighbours' counts and shares take in part of that weight.", "These states are calculated without spin–orbit coupling, which would split Br 4p.", "The remaining notes are on the crystal's structure and ground state.", "r²SCAN+U+rVV10 can choose the wrong magnetic order, or give one to a crystal that really has none."], "caution": "The crystal's structure or ground state is in some doubt; see the notes after the results.", "values": {"filled_shells": {"Ag 4d": {"electrons_per_atom": 9.8, "centre_eV": -2.67, "lower_mark_eV": -4.0, "upper_mark_eV": -1.0}, "Mn 3d": {"electrons_per_atom": 5.2, "centre_eV": -3.55, "lower_mark_eV": -4.5, "upper_mark_eV": -1.4}, "Br 4p": {"electrons_per_atom": 5.5, "centre_eV": -2.46, "lower_mark_eV": -4.2, "upper_mark_eV": -0.6}}, "states_at_the_fermi_level_per_eV_per_atom": 0.48, "mean_states_per_eV_per_atom_in_ranges_from_the_fermi_level": {"−1.5 to 0 eV": 0.86, "−0.3 to 0 eV": 0.81, "0 to 0.3 eV": 0.26, "0 to 1.5 eV": 0.053}, "shares_at_the_fermi_level_percent": {"Br 4p": 65, "Ag 4d": 31, "Mn 3d": 2, "the rest": 1}, "states_at_the_fermi_level_per_eV_per_atom_of_its_element": {"Ag 4d": 0.66, "Mn 3d": 0.077, "Br 4p": 0.51}}, "structure": {"cell": {"a": 13.286, "b": 7.847, "c": 7.045, "beta": 92.9}, "sites": [["Ag", "2a", 0, 0, 0], ["Ag", "4h", 0, 0.2388, 0.5], ["Mn", "4i", 0.2071, 0, 0.32], ["Br", "4i", 0.139, 0, 0.6522], ["Br", "4i", 0.3927, 0, 0.3189], ["Br", "8j", 0.1208, 0.2463, 0.1531]], "relaxed_in": "r²SCAN+U+rVV10 (U = 1.7 eV on Mn)", "starting_structure": "a calculated one from the Alexandria database"}, "ground_state": {"method": "r²SCAN+U+rVV10", "program": "our DFT code", "energy_above_hull_meV_per_atom": 79, "magnetic_order": "ferromagnetic"}, "notes_on_the_results": {"notes": ["Within 1.5 eV of the Fermi level the density of states, per eV and atom and averaged over about 0.1 eV, is highest (1.50) at the lower end of that range. Within 1.5 eV of the Fermi level it is lowest (0.000) at the upper end of that range.", "The remaining notes are on the crystal's structure and ground state.", "The electrons with a U may settle in several states, and this is the lowest that a search found in this cell.", "The crystal comes out as a metal with its U, which suits insulators: a U favours moments, and an order of charges or orbitals that would open a gap can be missed."]}, "run_times": {"this_property": ["Our DFT code, r²SCAN+U+rVV10 single point with density of states (13 atoms, 180 k-points, 10×10×10 k-mesh for the density of states, spin-polarised): 4.4 min on 16 vCPUs (Intel Xeon)."]}}